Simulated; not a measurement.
{"formula": "TaCo2", "space_group": "Fd-3m", "property": "lattice thermal conductivity", "of": {"temperature_K": 300}, "method": {"name": "the phonons' Boltzmann equation with three-phonon, four-phonon and isotope scattering but none by electrons or spins, and wave-like tunnelling between branches, on forces from r²SCAN", "program": "The DFT code, phono3py 4.13 and FourPhonon 1.3, with our own scripts for the force constants", "known_error": "In our test on six metals, against the lattice's part in published calculations that have the electrons' scattering, three came within 15% and three were about 2 to 4 times too high, and four carbides and nitrides that we checked for their high values were 4 to 9 times too high."}, "notes": ["The conductivity is a mean over directions, for the perfect lattice as it is at 0 K, whether or not that survives to this temperature.", "The force constants were fitted to the forces in 78 randomly displaced supercells, without the long-range forces of Born charges, which need a gap.", "The forces are those of the ferromagnetic state that was calculated, at 0 K. Heat that the spins carry is left out, and so is their scattering of phonons. That scattering would lower the lattice's part, above all where the spins are disordered.", "In r²SCAN the crystal has no gap, or one of under 0.1 eV. Heat that electrons carry, which is most of a good metal's, is left out, and so is their scattering of phonons. In our test, InAs, InSb and black phosphorus, whose calculated gaps are under 0.1 eV, came within 13% of their measured conductivities. Cu, TiC and θ-TaN came within 15% of the lattice's part in published calculations that have that scattering, but W was 4 times as high. Al was about 2 to 3.5 times as high as published even without it. TiN, HfN, TaC and NbC, which were checked for their high values, were 4 to 9 times as high as published lattice parts.", "The strongest bonds set the cubic forces' share, which says little of a loosely held atom.", "The carriers' medians are weighted by the heat that each mode carries, and that of the free path needn't be the product of the other two. These medians follow whichever modes still carry the heat, so more scattering can raise them.", "Branches are counted from the lowest at each wavevector.", "The phonons' mesh has 2,197 wavevectors, and a listed mode's share of the heat is that of all its equivalent wavevectors together. The modes nearest Γ also stand for the longer waves that the mesh misses, so their shares, and those of the lowest frequencies, depend on the mesh.", "Tunnelling between branches is in the conductivity, and is left out of the shares of the heat and of the medians. Tunnelling isn't calculated again for any figure in grains, with one isotope or without four-phonon scattering.", "The grains' walls are taken to scatter every phonon.", "The heat capacity and the diffusivity too are the vibrations' alone.", "The supercells' electrons are smeared by 0.2 eV, which weakens any anomaly that comes from the Fermi surface.", "Wavevectors q are in the reciprocal axes of the conventional cell.", "The values leave out spin–orbit coupling.", "The remaining notes are on the crystal's structure and ground state.", "A real form can lie above another if it is made at high pressure or temperature. DFT can also misrank two forms, as r²SCAN puts rutile above anatase, and hcp Co above bcc.", "r²SCAN puts the magnetic metals Cr, Fe and Co too low in energy beside many of their compounds, so one that has been made can seem unstable, most of all where that element is among its competing phases.", "r²SCAN can give a metal moments that are too large, or that the real one lacks, and can choose the wrong order."], "caution": "The crystal's structure or ground state is in some doubt; see the notes after the results.", "values": {"conductivity_W_per_m_K": 15, "isotopically_pure_conductivity_W_per_m_K": 15, "conductivity_in_100_nm_grains_W_per_m_K": 11, "lattice_thermal_diffusivity_mm2_per_s": 5.2, "isochoric_heat_capacity_MJ_per_m3_K": 3.0, "heat_carriers": {"median_free_path_nm": 16, "median_speed_km_per_s": 2.2, "median_lifetime_ps": 9.1, "percent_of_heat_capacity_that_carries_half_the_heat": 8.1}, "frequency_below_which_heat_is_carried_cm-1": {"50%": 150, "90%": 227}, "percent_of_heat_by_frequency_cm-1": {"0 to 25": 10, "25 to 50": 15, "50 to 75": 15, "75 to 100": 3, "100 to 125": 4, "125 to 150": 3, "150 to 175": 14, "175 to 200": 13, "200 to 225": 13, "225 to 250": 6, "over 250": 4}, "percent_of_heat_by_branch": {"1": 14, "2": 11, "3": 18, "4": 1, "5": 2, "6": 2, "7 to 18": 52}, "modes_that_carry_the_most_heat": [{"branch": 3, "at": "q = (1/13, 1/13, 1/13)", "equivalent_wavevectors": 8, "frequency_cm-1": 34, "speed_km_per_s": 4.8, "lifetime_ps": 69, "percent_of_heat": 3.8}, {"branch": 2, "at": "q = (1/13, 1/13, 1/13)", "equivalent_wavevectors": 8, "frequency_cm-1": 16, "speed_km_per_s": 2.4, "lifetime_ps": 250, "percent_of_heat": 3.4}, {"branch": 1, "at": "q = (1/13, 1/13, 1/13)", "equivalent_wavevectors": 8, "frequency_cm-1": 16, "speed_km_per_s": 2.4, "lifetime_ps": 250, "percent_of_heat": 3.4}, {"branch": 3, "at": "q = (3/13, 1/13, 1/13)", "equivalent_wavevectors": 24, "frequency_cm-1": 59, "speed_km_per_s": 4.0, "lifetime_ps": 36, "percent_of_heat": 2.7}, {"branch": 3, "at": "q = (2/13, 0, 0)", "equivalent_wavevectors": 6, "frequency_cm-1": 36, "speed_km_per_s": 4.5, "lifetime_ps": 68, "percent_of_heat": 2.3}, {"branch": 3, "at": "q = (2/13, 2/13, 0)", "equivalent_wavevectors": 12, "frequency_cm-1": 52, "speed_km_per_s": 4.2, "lifetime_ps": 42, "percent_of_heat": 2.0}, {"branch": 1, "at": "q = (3/13, 1/13, 1/13)", "equivalent_wavevectors": 24, "frequency_cm-1": 32, "speed_km_per_s": 2.5, "lifetime_ps": 41, "percent_of_heat": 1.2}, {"branch": 3, "at": "q = (4/13, 2/13, 0)", "equivalent_wavevectors": 24, "frequency_cm-1": 74, "speed_km_per_s": 3.1, "lifetime_ps": 24, "percent_of_heat": 1.0}], "heat_capacity_weighted_anharmonic_linewidth_percent_of_frequency": 0.49, "cubic_forces_at_classical_thermal_displacements_percent_of_harmonic": 11, "four_phonon_percent_of_heat_carrying_phonons_scattering": 5, "tunnelling_percent_of_conductivity": 2}, "structure": {"origin_choice": 2, "cell": {"a": 6.754}, "sites": [["Ta", "8a", 0.125, 0.125, 0.125], ["Co", "16d", 0.5, 0.5, 0.5]], "relaxed_in": "r²SCAN", "starting_structure": "a measured one from the Crystallography Open Database"}, "ground_state": {"method": "r²SCAN", "program": "dft", "energy_above_hull_meV_per_atom": 34, "magnetic_order": "ferromagnetic"}, "notes_on_the_results": {"notes": ["The conductivity would be 6% higher without four-phonon scattering, and 2% lower in the relaxation-time approximation.", "Our own correction for the longest sound waves, which phono3py's mesh samples poorly, gives 7% of the conductivity.", "A separate calculation of its harmonic spectrum, by frozen waves, found no imaginary mode at its own wavevectors.", "The remaining notes are on the crystal's structure and ground state.", "Another structure of this formula, one built by analogy in space group I4/mmm, lies 12 meV per atom below the crystal."]}, "run_times": {"this_property": ["Drawing of randomly displaced supercells: 1 s on 4 vCPUs (AMD EPYC).", "r²SCAN single point, 82 runs (spin-polarised): from 28 s (18 atoms, 60 k-points) to 2.5 min (30 atoms, 50 k-points) on 16 vCPUs, summing to 83 min.", "phono3py and FourPhonon, phonon Boltzmann transport with three-phonon scattering and randomly sampled four-phonon processes, after a fit of force constants to given forces (6 atoms, 2,197 three-phonon q-points): 74 s on 16 vCPUs (AMD EPYC).", "Together these used 23 vCPU-hours."]}}